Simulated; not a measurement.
{"formula": "Sr22Nb10O47", "space_group": "P1", "property": "orbital make-up of the electronic states", "method": {"name": "r²SCAN, with Löwdin's projections of the states", "program": "our DFT code", "known_error": "In our tests on 61 crystals, our DFT code and VASP agreed within 0.05 eV on a centre and 1 point on a share nine times in ten, but another choice of orbitals often changes a share by 10 to 60% of itself, and typically moves a centre by 0.1 eV, or by 0.3 for an early metal's d and 0.7 for a metal's p."}, "notes": ["Our DFT code projects the states on free atoms' orbitals, made orthogonal by Löwdin's method, and our own script averages over energy, so counts and shares are approximate.", "A shell's centre is the mean energy of the middle 80% of its filled states, over all its element's atoms, and its marks are the means around their 10% and 90% points. Its count includes its share of the bonds, so a formally empty shell has one too.", "What a shell has below the lowest energy that is counted, as in the 2s bands of N, O and F, is left out, so its count can be short.", "Energies are from the valence-band top, and states are counted down to −12 eV. A shell may have gaps between its marks, so its centre is a mean and needn't be a level. Weight in a distant band can pull a mark far out, and the centre too.", "The shares of the highest filled and the lowest empty state are means over any states that are degenerate with them. Those within 0.3 eV can differ, since a flatter band nearby can outweigh that state.", "The rest of the states lies in shells that aren't named, such as most elements' outer s, or in no orbital, as between the atoms. Most metals' empty p shells aren't projected on, so their neighbours' counts and shares take in part of that weight.", "The empty d shell of Sr is projected on for the shares, and not for the counts.", "The d shell of Sr is wide enough to take in part of the neighbours' states, so its weight in the filled states can be too high.", "The remaining notes are on the crystal's structure and ground state.", "In a wide-gap oxide of Ti, V, Nb, Ta, Mo or W, the gap in r²SCAN is typically 0 to 15% below the measured edge of absorption, by our tests."], "caution": "The crystal's structure or ground state is in some doubt; see the notes after the results.", "values": {"filled_shells": {"Nb 4d": {"electrons_per_atom": 2.6, "centre_eV": -3.75, "lower_mark_eV": -4.6, "upper_mark_eV": -2.8}, "O 2p": {"electrons_per_atom": 5.1, "centre_eV": -2.3, "lower_mark_eV": -4.1, "upper_mark_eV": -0.8}}, "shares_within_0.3_eV_of_the_valence_band_top_percent": {"O 2p": 95, "Sr 4d": 3, "the rest": 2}, "shares_within_0.3_eV_of_the_conduction_band_bottom_percent": {"Nb 4d": 65, "O 2p": 20, "Sr 4d": 8, "the rest": 6}, "shares_of_the_highest_filled_state_percent": {"O 2p": 96, "Sr 4d": 2, "the rest": 2}, "shares_of_the_lowest_empty_state_percent": {"Nb 4d": 65, "O 2p": 22, "Sr 4d": 7, "the rest": 6}}, "structure": {"cell": {"a": 5.987, "b": 5.864, "c": 39.873, "alpha": 87.09, "beta": 91.97, "gamma": 119.08}, "sites": [["Sr", "1a", 0, 0, 0], ["Sr", "1a", -0.0042, 0.0919, 0.8378], ["Sr", "1a", 0.0775, 0.8989, 0.216], ["Sr", "1a", 0.123, 0.8574, 0.38], ["Sr", "1a", 0.2095, 0.7279, 0.761], ["Sr", "1a", 0.2004, 0.7557, 0.596], ["Sr", "1a", 0.3214, 0.7175, 0.9359], ["Sr", "1a", 0.3253, 0.7295, 0.8508], ["Sr", "1a", 0.46, 0.592, 0.1406], ["Sr", "1a", 0.4363, 0.5699, 0.2327], ["Sr", "1a", 0.4396, 0.5707, 0.3169], ["Sr", "1a", 0.5836, 0.4497, 0.5212], ["Sr", "1a", 0.557, 0.4261, 0.6139], ["Sr", "1a", 0.5588, 0.4318, 0.7005], ["Sr", "1a", 0.6489, 0.393, 0.8995], ["Sr", "1a", 0.6516, 0.3357, 0.9889], ["Sr", "1a", 0.7745, 0.2742, 0.0827], ["Sr", "1a", 0.7666, 0.244, 0.2799], ["Sr", "1a", 0.7747, 0.1932, 0.3693], ["Sr", "1a", 0.8986, 0.1312, 0.463], ["Sr", "1a", 0.877, 1.052, 0.7473], ["Sr", "1a", 0.8842, 0.0981, 0.6596], ["Nb", "1a", 0.1145, 0.8986, 0.1159], ["Nb", "1a", 0.1043, 0.9045, 0.2987], ["Nb", "1a", 0.2376, 0.7556, 0.4961], ["Nb", "1a", 0.2183, 0.7608, 0.6789], ["Nb", "1a", 0.3365, 0.7134, 0.034], ["Nb", "1a", 0.4599, 0.571, 0.4144], ["Nb", "1a", 0.5994, 0.3324, 0.7984], ["Nb", "1a", 0.8204, 0.2624, 0.1781], ["Nb", "1a", 0.943, 0.1193, 0.5587], ["Nb", "1a", 0.9878, 0.0526, 0.9188], ["O", "1a", 0.0133, 0.8571, 0.706], ["O", "1a", 0.0748, 0.7083, 0.1575], ["O", "1a", 0.0159, 0.5801, 0.3267], ["O", "1a", 0.1599, 0.3193, 0.1862], ["O", "1a", 0.0595, 0.368, 0.8883], ["O", "1a", 0.1041, 0.4633, 0.4166], ["O", "1a", 0.2481, 1.0781, 0.4935], ["O", "1a", 0.1988, 0.5673, 0.5378], ["O", "1a", 0.2827, 0.1772, 0.5666], ["O", "1a", 0.1595, 0.2079, 0.2677], ["O", "1a", 0.1461, 0.4485, 0.7092], ["O", "1a", 0.3255, 0.8292, 0.0879], ["O", "1a", 0.2044, 0.9692, 0.8886], ["O", "1a", 0.2349, 0.1227, 0.7838], ["O", "1a", 0.2972, 0.2692, 0.9462], ["O", "1a", 0.2726, 1.0542, 0.6464], ["O", "1a", 0.4487, 0.6858, 0.4682], ["O", "1a", 0.3255, 0.8563, 0.9917], ["O", "1a", 0.3224, 0.8303, 0.2671], ["O", "1a", 0.3534, 0.4131, 0.0263], ["O", "1a", 0.4192, 0.124, 0.3257], ["O", "1a", 0.4494, 0.7159, 0.3722], ["O", "1a", 0.4412, 0.6856, 0.6482], ["O", "1a", 0.5996, 0.2198, 0.1412], ["O", "1a", 0.5015, 0.421, 0.8372], ["O", "1a", 0.7318, 0.3896, 0.2137], ["O", "1a", 0.4763, 0.2711, 0.4062], ["O", "1a", 0.53, 0.9843, 0.7068], ["O", "1a", 0.7247, 1.0764, 0.5216], ["O", "1a", 0.5978, 0.9957, 0.7984], ["O", "1a", 0.6831, 0.9056, 0.1898], ["O", "1a", 0.8542, 0.2494, 0.594], ["O", "1a", 0.6775, 1.0052, 0.0364], ["O", "1a", 0.6843, 0.8498, 0.888], ["O", "1a", 0.7982, 0.7021, 0.0992], ["O", "1a", 0.6909, 0.5582, 0.7596], ["O", "1a", 0.8048, 0.7631, 0.5709], ["O", "1a", 0.7789, 0.1355, 0.9476], ["O", "1a", 0.8012, 0.862, 0.4169], ["O", "1a", 0.7904, 0.6911, 0.2709], ["O", "1a", 0.9207, 0.5594, 0.4796], ["O", "1a", 0.9048, 0.991, 0.3288], ["O", "1a", 0.8881, 0.7266, 0.9467], ["O", "1a", 0.9048, 0.5332, 0.6526], ["O", "1a", 0.981, 0.6064, 0.0363], ["O", "1a", 1.1222, 0.2199, 0.1134], ["O", "1a", 0.9676, 0.4753, 0.8102]], "relaxed_in": "r²SCAN", "starting_structure": "a calculated one from the Materials Project"}, "ground_state": {"method": "r²SCAN", "program": "our DFT code", "energy_above_hull_meV_per_atom": 57, "magnetic_order": "none"}, "notes_on_the_results": {"notes": ["The remaining notes are on the crystal's structure and ground state.", "The crystal's relaxation moved far from the starting structure."]}, "run_times": {"this_property": ["Our DFT code, r²SCAN single point with density of states, 2 runs (79 atoms, 75 k-points, 363-point k-mesh for the density of states): 53 min to 2.0 h each on 16 vCPUs.", "Of these, the runs added for the analysis of the shells (methods run: r²SCAN) used 32 vCPU-hours.", "Of these, the runs added for the analysis of the band edges (methods run: r²SCAN) used 14 vCPU-hours.", "A calculation may also rest on runs that weren't added for it."]}}